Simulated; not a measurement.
{"formula": "Mg14MnCrO16", "space_group": "Pmmm", "property": "dielectric response", "method": {"name": "r²SCAN+U (U = 1.7 eV on Mn and 1 eV on Cr) finite displacements for the vibrations and the Born charges, by forces and Berry phases, and HSE06 perturbation theory for the electronic permittivity, at 0 K, in its magnetic order", "program": "dft", "known_error": "In our tests of this method on magnetic insulators in which HSE06 gave a value, most of them with a U, the electronic permittivity was typically 5% from the measured one (12 crystals, whose mean errors reached 10%), and the static one typically 7% (15, many measured at room temperature, whose mean errors reached 21%)."}, "notes": ["Perturbation theory here doesn't take r²SCAN with spin, so the electronic permittivity is HSE06's, on the same structure.", "But for a few atoms, the crystal's cell is nearly 16 copies of a smaller one. The smaller cell's bands and phonon branches are folded into this one's zone, so a gap may be direct, or a state or mode lie at Γ, only by that folding.", "The indices and the reflectance, at normal incidence, hold well below the gap and above the vibrations, and the polarisability is by Clausius and Mossotti's relation. A single permittivity is a mean over directions, and the single index and the reflectance follow from the mean electronic permittivity. The principal indices are listed lowest first, and the birefringence is their spread.", "Tensors have x along a and y in the plane of a and b, and a Born tensor is that of the atom at its site's listed position, with a row for each direction of the field. An element's sites are numbered in the structure's order.", "The listed frequencies are harmonic, at Γ and transverse, with each degenerate set given once. Stability away from Γ wasn't calculated.", "The remaining notes are on the crystal's structure and ground state.", "In our tests on oxides, the gap in r²SCAN with a U missed measured ones by 0.5 eV on average, and was about as often too wide as too narrow.", "r²SCAN+U can choose the wrong magnetic order, or give one to a crystal that really has none."], "caution": "Some of these results are doubtful; see the notes after them.", "structure": {"cell": {"a": 4.22, "b": 8.42, "c": 8.57}, "sites": [["Mg", "1a", 0, 0, 0], ["Mg", "1e", 0, 0.5, 0], ["Mg", "2o", 0.5, 0.2501, 0], ["Mg", "2p", 0.5, 0.2518, 0.5], ["Mg", "2s", 0.5, 0, 0.2474], ["Mg", "2t", 0.5, 0.5, 0.2461], ["Mg", "4u", 0, 0.252, 0.2464], ["Mn", "1c", 0, 0, 0.5], ["Cr", "1g", 0, 0.5, 0.5], ["O", "1b", 0.5, 0, 0], ["O", "1d", 0.5, 0, 0.5], ["O", "1f", 0.5, 0.5, 0], ["O", "1h", 0.5, 0.5, 0.5], ["O", "2m", 0, 0.2478, 0], ["O", "2n", 0, 0.257, 0.5], ["O", "2q", 0, 0, 0.2438], ["O", "2r", 0, 0.5, 0.2346], ["O", "4v", 0.5, 0.2498, 0.2512]], "relaxed_in": "r²SCAN+U (U = 1.7 eV on Mn and 1 eV on Cr)", "starting_structure": "a calculated one from the Materials Project"}, "values": {"static_permittivity": 10.7, "electronic_permittivity": 3.21, "ionic_permittivity": 7.52, "refractive_index": 1.79, "principal_refractive_indices": [1.785, 1.794, 1.795], "birefringence": 0.011, "reflectance_below_the_gap": 0.08, "electronic_polarisability_Å3_per_formula_unit": 30.8, "static_permittivity_tensor": [[10.1, 0, 0], [0, 10.1, 0], [0, 0, 11.9]], "electronic_permittivity_tensor": [[3.22, 0, 0], [0, 3.22, 0], [0, 0, 3.19]], "born_charges_e": [{"site": "Mg1", "mean": 2.02, "tensor": [[1.97, 0, 0], [0, 1.96, 0], [0, 0, 2.13]]}, {"site": "Mg2", "mean": 1.99, "tensor": [[1.96, 0, 0], [0, 1.96, 0], [0, 0, 2.06]]}, {"site": "Mg3", "mean": 2.03, "tensor": [[2.0, 0, 0], [0, 2.0, 0], [0, 0, 2.08]]}, {"site": "Mg4", "mean": 1.99, "tensor": [[2.03, 0, 0], [0, 2.04, 0], [0, 0, 1.9]]}, {"site": "Mg5", "mean": 2.0, "tensor": [[2.01, 0, 0], [0, 1.99, 0], [0, 0, 2.02]]}, {"site": "Mg6", "mean": 2.01, "tensor": [[2.03, 0, 0], [0, 1.94, 0], [0, 0, 2.04]]}, {"site": "Mg7", "mean": 2.01, "tensor": [[1.98, 0, 0], [0, 2.02, 0.04], [0, 0.03, 2.03]]}, {"site": "Mn", "mean": 2.3, "tensor": [[2.35, 0, 0], [0, 2.39, 0], [0, 0, 2.16]]}, {"site": "Cr", "mean": 2.02, "tensor": [[2.04, 0, 0], [0, 2.23, 0], [0, 0, 1.79]]}, {"site": "O1", "mean": -2.03, "tensor": [[-1.99, 0, 0], [0, -1.99, 0], [0, 0, -2.1]]}, {"site": "O2", "mean": -2.1, "tensor": [[-2.54, 0, 0], [0, -1.96, 0], [0, 0, -1.82]]}, {"site": "O3", "mean": -2.03, "tensor": [[-2.0, 0, 0], [0, -1.96, 0], [0, 0, -2.14]]}, {"site": "O4", "mean": -1.99, "tensor": [[-2.62, 0, 0], [0, -1.64, 0], [0, 0, -1.7]]}, {"site": "O5", "mean": -2.03, "tensor": [[-1.98, 0, 0], [0, -1.99, 0], [0, 0, -2.12]]}, {"site": "O6", "mean": -2.05, "tensor": [[-1.75, 0, 0], [0, -2.71, 0], [0, 0, -1.67]]}, {"site": "O7", "mean": -2.06, "tensor": [[-1.95, 0, 0], [0, -1.97, 0], [0, 0, -2.25]]}, {"site": "O8", "mean": -2.03, "tensor": [[-1.95, 0, 0], [0, -1.88, 0], [0, 0, -2.27]]}, {"site": "O9", "mean": -1.99, "tensor": [[-1.98, 0, 0], [0, -1.99, -0.02], [0, -0.01, -1.99]]}], "infrared_active_frequencies_cm-1": [172, 173, 175, 184, 225, 227, 241, 259, 268, 269, 280, 285, 287, 289, 294, 311, 324, 328, 334, 348, 349, 353, 354, 358, 365, 383, 385, 389, 391, 398, 407, 410, 412, 412, 421, 423, 431, 435, 435, 445, 451, 460, 466, 480, 500, 505, 508, 512, 535, 543, 544, 556, 570, 592, 608], "permittivity_that_each_adds": [0.01, 0.01, 0.04, 0.01, 0.03, 0.05, 0.0, 0.0, 0.0, 0.0, 0.0, 0.0, 0.12, 0.0, 0.0, 0.7, 0.0, 0.07, 0.05, 0.04, 0.03, 0.04, 1.71, 0.0, 0.06, 0.16, 1.93, 0.01, 0.02, 1.72, 0.13, 0.0, 0.01, 0.02, 0.06, 0.04, 0.0, 0.03, 0.0, 0.01, 0.04, 0.03, 0.02, 0.0, 0.0, 0.06, 0.05, 0.01, 0.09, 0.0, 0.02, 0.03, 0.0, 0.02, 0.0], "other_optical_frequencies_cm-1": [208, 209, 212, 218, 244, 253, 299, 313, 315, 318, 321, 328, 329, 342, 351, 366, 371, 372, 377, 395, 401, 403, 407, 412, 415, 434, 437, 443, 452, 464, 473, 488, 490, 494, 575, 604, 620, 634], "highest_polar_longitudinal_frequency_cm-1": 712}, "ground_state": {"method": "r²SCAN+U", "program": "dft", "energy_above_hull_meV_per_atom": 47, "magnetic_order": "antiferromagnetic"}, "notes_on_the_results": {"notes": ["Of the 7.52 that the ions add to the mean permittivity, 1.93 comes from the vibration at 385 cm⁻¹ (kinetic energy 59% O and 40% Mg), 1.72 from that at 398 cm⁻¹ (56% O and 44% Mg) and 1.71 from that at 354 cm⁻¹ (50% O and 50% Mg). The lowest vibration that adds 0.1 or more is at 287 cm⁻¹ (64% Mg and 35% O), and adds 0.12. The polar vibrations' mean frequency, weighted by what each adds and taken over inverse squares, is 369 cm⁻¹.", "The lowest optical vibration's kinetic energy is 30% Mn, 29% Mg, 22% O and 20% Cr, and the highest one's 76% O and 24% Mg.", "Where the gap without exact exchange is narrow or closed, as it is here, HSE06's electronic permittivity can be far off.", "The structure's symmetry forbids piezoelectricity.", "For comparison, the crystal was relaxed again and calculated wholly in PBEsol, with a U of 2.8 eV on Cr and 3.9 eV on Mn. Its volume there is 0.6% larger. Its gap on the k-mesh is then 1.29 eV. That gives a mean electronic permittivity of 3.57 and a static one of 11.5, with the lowest vibration at 166 cm⁻¹. That relaxation, and any run in PBEsol with phonons or Berry phases, count in this record's times, but not in its values.", "The remaining notes are on the crystal's structure and ground state.", "The lowest calculated mixture of competing phases rests on the fitted energy of Mn, with which that metal's compounds are usually off by 0.1 eV for each of its atoms, and seldom by over 0.3. Alloys and other metal-rich compounds of Mn are left out in r²SCAN+U, and one of them might lower the mixture.", "In rougher runs, whose k-points may differ, another magnetic order lies only 0.2 meV per Mn or Cr atom below the one that is given, and has a gap in r²SCAN+U that is about 0.5 eV narrower."]}, "run_times": {"this_property": ["r²SCAN+U finite-difference Γ-point phonons with their ground state (64 atoms, 36 k-points, spin-polarised): 27 min on 16 vCPUs (AMD EPYC).", "r²SCAN+U single point with Berry-phase polarisation, 49 runs (64 atoms, 4×4×4 k-mesh, spin-polarised): 59 s to 7.6 min each on 16 vCPUs, summing to 2.3 h.", "HSE06 single point, with its SCF unconverged (64 atoms, 15 k-points, spin-polarised): 4.0 min on 16 vCPUs (AMD EPYC).", "HSE06 single point (64 atoms, 15 k-points, spin-polarised): 20 min on 16 vCPUs (AMD EPYC).", "HSE06 DFPT permittivity and Born charges with their ground state (64 atoms, 15 k-points, further k-points of its own for the field's response, spin-polarised): 29 min on 32 vCPUs (Intel Xeon).", "PBEsol+U single point, 3 runs (64 atoms, spin-polarised): from 10 s (16 k-points) to 27 s (90 k-points) on 16 vCPUs, summing to 61 s.", "PBEsol+U search for the lowest filling of the orbitals (64 atoms, 6 k-points, spin-polarised, light settings): 47 s on 4 vCPUs (Intel Xeon).", "PBEsol+U relaxation (64 atoms, 16 k-points, spin-polarised, 6 steps): 36 s on 16 vCPUs (Intel Xeon).", "PBEsol+U single point with band energies, 3 runs (64 atoms, 90 k-points, spin-polarised): from 32 s (bands at 11 k-points) to 2.1 min (bands at 47 k-points) on 16 vCPUs, summing to 3.5 min.", "PBEsol+U DFPT Γ-point phonons, permittivity and Born charges with their ground state (64 atoms, 36 k-points, further k-points of its own for the field's response, spin-polarised): 23 min on 16 vCPUs (Intel Xeon).", "Together these used 73 vCPU-hours."]}}